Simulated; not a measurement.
{"formula": "NaLiHSiB3O8", "space_group": "P2_1/c", "property": "band gap under pressure", "method": {"name": "r²SCAN, from cells of slightly less and more volume with the shape and atoms relaxed, at 0 K", "program": "dft", "known_error": "In our tests of r²SCAN on nine mostly stiff crystals without moments, the gap's dE/d ln V was on average 1.0 eV from the measured one and its dE/dP 7 meV per GPa, though a soft crystal's error per GPa can be many times that."}, "notes": ["The remaining notes are on the crystal's structure and ground state.", "The gap in r²SCAN is typically 20 to 30% too narrow, by our tests."], "values": {"gap_slope_with_pressure_meV_per_GPa": 100, "gap_slope_with_log_volume_eV": -5.7, "least_direct_gap_slope_with_log_volume_eV": -5.7, "hydrostatic_bulk_modulus_GPa": 56.9}, "structure": {"cell": {"a": 6.743, "b": 13.808, "c": 7.671, "beta": 124.17}, "sites": [["Na", "4e", 0.028, 0.0081, 0.2451], ["Li", "4e", 0.4587, 0.1994, 0.1296], ["H", "4e", 0.3108, 0.6146, 0.0522], ["Si", "4e", 0.0429, 0.7477, 0.706], ["B", "4e", 0.233, 0.1514, 0.6864], ["B", "4e", 0.3181, 0.6502, 0.5813], ["B", "4e", 0.464, 0.0055, 0.7155], ["O", "4e", 0.029, 0.1536, 0.7101], ["O", "4e", 0.1239, 0.6581, 0.3581], ["O", "4e", 0.1868, 0.222, 0.5235], ["O", "4e", 0.248, 0.0513, 0.6206], ["O", "4e", 0.2743, 0.7159, 0.7069], ["O", "4e", 0.3184, 0.5467, 0.644], ["O", "4e", 0.4537, 0.1734, 0.8844], ["O", "4e", 0.4679, 0.591, 0.1645]], "relaxed_in": "r²SCAN", "starting_structure": "a measured one from the Crystallography Open Database"}, "ground_state": {"method": "r²SCAN", "program": "dft", "energy_above_hull_meV_per_atom": 0, "band_gap_eV": 6.02, "magnetic_order": "none"}, "notes_on_the_results": {"notes": ["With 2% less and more volume (steps of 0.02 in ln V), and the shape and atoms relaxed, the pressure changes by +1.19 and −1.08 GPa, which is a bulk modulus of 56.9 GPa. Each 1% of volume changes a by 0.36%, b by 0.31% and c by 0.43%, and the angles too.", "The r²SCAN gap changes by +118 meV when squeezed and by −110 meV when stretched, so dE/d ln V is −5.70 eV and dE/dP is 100.2 meV per GPa.", "The gap stays direct, so the least direct gap has nearly the same slope."]}, "run_times": {"this_property": ["r²SCAN relaxation in a fixed cell, 7 runs (60 atoms, 90 k-points): from 74 s (4 steps) to 3.4 min (6 steps) on 16 vCPUs, summing to 15 min.", "r²SCAN single point with band energies, 3 runs (60 atoms, 18 k-points, bands at 28 k-points): 14 to 23 s each on 16 vCPUs, summing to 60 s.", "Together these used 4.4 vCPU-hours."]}}